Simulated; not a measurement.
{"film": "amorphous In₂O₃", "defect": "one added O", "series": "Added O atoms in amorphous In₂O₃, from site to site", "method": "Plane-wave PAW DFT in our DFT code, at the one k-point (¼, ¼, ¼) and at the film's own fixed lattice. r²SCAN found the structures, with the middle of a smooth cutoff at 330 eV in the searches and then at 540 eV. HSE06, DD-PBE0 and HISS are single points at those structures, at 510 eV. DD-PBE0 has 1/ε∞ = 0.243 of exact exchange, by the film's calculated ε∞, and HISS is a double range-separated hybrid. An even number of electrons was relaxed without spin, and then tested for a lower magnetic state in r²SCAN, but in the hybrids only at a peroxide's saddles with a narrow gap. \"HSE06, relaxed\" is no single point, but has each structure converged again in HSE06. At each charge DFT relaxed starting structures about the site. Where a first round of those gave a form of the wanted sort, with an even number of electrons, a learned potential proposed more. The lowest form of that sort was taken, which needn't be the lowest in the cell. Where hops were searched, it then settled, step by step, into any lower minimum that it reaches with its charge kept, either over less than 0.2 eV or, if that minimum is no hop away, by a way no higher than its lowest hop. The film wasn't annealed about it. At −2 the added O is an oxide ion like the rest, and is taken to be the one that is left over when all O are matched to the perfect film's sites by the least movement. At 0 two O are bonded, as a peroxide. The first starts lay within about 3.5 Å of the chosen O, and were followed wherever they relaxed to. The charge −1, which has one hole within 4.2 Å of the added O, was searched from their forms. A single hole counts as trapped if two atoms have at least 0.45 of its spin in r²SCAN, by Hirshfeld's moments. r²SCAN tends to spread a hole, and to distort the film too little about it. It may find none where a hybrid would, and the hybrids' single points may bind one too weakly. That, or a missed form, would make the correlation energy U too low. So a hole was also relaxed in HSE06 directly, with the metals pushed back from one O near the defect, and the spin set there. It began from r²SCAN's lowest minimum, or from the form with no hole, and r²SCAN's starts may include its result. In \"HSE06, relaxed\", levels and comparisons between sites take the lower of the two forms, unless that hole went over 4.2 Å away. Where it's over 0.1 eV the lower, those comparisons leave out the other methods' values that involve this charge, as a film's means always do. They leave out those values in every method where HSE06's hole didn't stay at the defect, and r²SCAN's lies over 0.2 eV above one that spread or went elsewhere. A formation energy has the Fermi level at the same method's conduction edge, counts O from ½O₂ at rest, and has Kumagai and Oba's correction for a charge's images. A level (q/q′) is the Fermi level at which those charges' lowest forms tie. Unless they say otherwise, levels are counted from the same method's conduction edge in the perfect cell, with its atoms at rest, so a positive one is in the band. The valence edge is that cell's highest filled level, and a level under it means that the holes would rather be in the band. Two charges' forms may lie at different places, and what is calculated from both then includes the energy of that move. The edges are from a 2×2×2 mesh through Γ. Electrons that spread over more than a quarter of the atoms are the band's, and give no value. Atoms' charges and spins, lengths and harmonic wavenumbers are r²SCAN's, the last with all but the defect's own atoms held. A free energy adds the ideal gases, those atoms' modes and an O₂'s spin states, less the chosen O's three modes for each O of the film that those atoms include or replace, and no other change in the film's vibrations or edges. To see whether the glass itself had relaxed, each of r²SCAN's forms was undone and relaxed, which can miss a gain. A form one hop away wasn't, and may include one. It's the end of a hop that was recorded, and others may end lower. In, Ga and Zn count as bonded to O, F or N within 2.65, 2.35 and 2.5 Å, and to Cl within 0.35 more. Two anions are bonded within 2.1 Å, or 2.3 with Cl. A metal's count of O leaves out an added O₂. Its bond to O is broken or made if it passes that length by 0.15 Å on both sides. Coordinates are in Å from the middle of the defect's anions, or from the O that has most of a lone hole, as are a form's distances to the chosen site and to other forms. The film's change leaves out any atom that is added or taken out, with its bonds.", "film's_making": "The film is modelled by 7 cubic, periodic and stoichiometric cells of 180 atoms, with no surface and no hydrogen of their own. A learned potential cooled each from a melt, at 30 K/ps from 1,900 to 700 K, at no pressure. Most compositions were cooled more slowly, but those like this one then tend to crystallise. 5 more of this film's cells were dropped for beginning to crystallise. r²SCAN relaxed the cells to zero pressure, though a cube keeps a shear stress of about 1 GPa, and aged them: it put a vacancy (neutral, and +2) or a proton at each O, or a hydride beside each metal atom, relaxed, undid that and relaxed again, and kept any form that was over 0.04 eV lower with no O–O or metal–metal bond. A wider search can still find lower ones. A sputtered or ALD film isn't made so, and its structure may differ.", "known_errors": "At 30 sites of ten such defects in three compositions, r²SCAN's search was repeated with up to twice the starts and other random shakes. Of their 55 forms, 51 kept their energy within 0.05 eV. The other four differed by 0.3 to 0.5 eV (20 to 35% of r²SCAN's mean gap), two each way, so a search can miss a lower form. In cells four times as large, relaxed again in r²SCAN at the lower cutoff and with no new search, 55 formation energies moved by 0.13 eV, and 39 levels by 0.12 (root mean squares; both about 9% of that gap). Those of charged added O, of two holes and of two trapped electrons moved by up to 0.5. At the same structures, 16 r²SCAN levels differed in VASP by 0.04 eV, and 47 formation energies by 0.08 (root mean squares; 3 and 6% of that gap). From each method's conduction edge, 27 two-electron levels of added O, and of N, F or Cl in an O's place, lay on average 0.60 eV higher in r²SCAN than in the RPA with G₀W₀'s edge, and 0.42 higher in HSE06 (20 and 14% of G₀W₀'s gap). DD-PBE0's and HISS's differed from the RPA's by 2 and 4% of it (root mean squares).", "lab_check": "No energy or level of this defect in an amorphous film was compared with a measurement, so those and their trends with composition are unchecked. We found no sound measured energy of a peroxide of In, Ga or Zn. In crystals, the enthalpies of making Li₂O₂, SrO₂ and BaO₂ from their metals' oxides and O₂ were compared with measured ones, at 298 K and with r²SCAN's harmonic modes. HSE06's were too high by 0.29 eV for each added O (a root mean square; 49% of their size), which misses our bar of 0.2 eV, DD-PBE0's by 49%, HISS's by 41% and r²SCAN's by 27%. HSE06's changes between metals were off by 17% of the measured changes, within our bar of 50%. HSE06's gap of amorphous InGaZnO₄ is 21% under measured ones, and DD-PBE0's and HISS's are 8 to 9% over.", "cell": {"atoms": "In72 O108", "side_Å": 13.43, "film's_density_g/cm³": 6.77}, "site": "cell 5, site 174, an O that was chosen at random, apart from its cell's others", "cell's_gap_eV": {"r²SCAN": 1.09, "HSE06": 1.99, "DD-PBE0": 2.61, "HISS": 2.88, "HSE06, relaxed": 2.06}, "calculated_static_permittivity_in_the_correction": 15.9, "charges": [{"charge": "0", "starting_structures": "57", "it_is": "a peroxide ion", "bonds": ["O–O at 1.474 Å"], "its_anions": [{"atom": "O", "its_metals_(and_how_many_O_each_has)": "In at 2.13 Å (5 O), In at 2.21 Å (5 O)", "Bader_charge_e": -0.69}, {"atom": "O", "its_metals_(and_how_many_O_each_has)": "In at 2.18 Å (6 O), In at 2.28 Å (6 O)", "Bader_charge_e": -0.72}], "from_the_chosen_site_Å": 0.73, "film's_change": {"furthest_move": "O by 0.96 Å", "move_over_0.5_Å": "2 O", "bonds_broken": "3 In–O", "bonds_made": "1 In–O"}, "atoms_within_3.5_Å_xyz": "O -0.12 -0.45 0.57; O 0.12 0.45 -0.57; In 1.11 -2.13 0.14; In -0.57 0.74 2.38; In -0.79 -0.18 -2.45; O -1.65 1.87 1.03; In 2.16 1.43 -0.87; O -0.30 -2.30 -1.72; In -2.99 0.76 -0.21; In -0.64 3.01 -0.58; O 0.75 1.97 -2.40; O 3.30 0.12 0.40; O 1.59 -1.96 2.23; O 1.36 3.11 0.18; O 1.39 1.40 2.78; O -2.80 -0.63 -1.94", "its_own_atoms'_wavenumbers_cm⁻¹": [864, 544, 432, 309, 282, 174], "formation_energy_eV": {"r²SCAN": 0.51, "HSE06": 0.65, "DD-PBE0": 0.64, "HISS": 0.52, "HSE06, relaxed": 0.67}, "to_add_for_a_free_energy_eV": {"against": "0.2 bar of O₂"}}, {"charge": "−1", "starting_structures": "8", "its_anions": [{"atom": "O", "its_metals_(and_how_many_O_each_has)": "In at 2.25 Å (6 O), In at 2.25 Å (7 O), In at 2.33 Å (6 O)", "Bader_charge_e": -0.93, "spin": 0.61}], "atoms_with_at_least_0.1_of_the_hole's_spin": [{"atom": "O", "its_metals_(and_how_many_O_each_has)": "In at 2.25 Å (6 O), In at 2.25 Å (7 O), In at 2.33 Å (6 O)", "Bader_charge_e": -0.93, "spin": 0.61, "is_the_defect's_own_atom": true}, {"atom": "O", "its_metals_(and_how_many_O_each_has)": "In at 2.13 Å (5 O), In at 2.15 Å (5 O), In at 2.15 Å (6 O), In at 2.61 Å (7 O)", "Bader_charge_e": -1.18, "spin": 0.17, "from_the_first_Å": 2.39, "is_the_defect's_own_atom": false}, {"atom": "O", "its_metals_(and_how_many_O_each_has)": "In at 2.10 Å (5 O), In at 2.11 Å (5 O), In at 2.13 Å (6 O)", "Bader_charge_e": -1.21, "spin": 0.14, "from_the_first_Å": 2.69, "is_the_defect's_own_atom": false}], "from_the_chosen_site_Å": 4.68, "film's_change": {"furthest_move": "O by 0.36 Å", "bonds_broken": "1 In–O"}, "atoms_within_3.5_Å_xyz": "O 0.00 0.00 0.00; In 0.34 2.21 -0.22; In -1.61 0.46 1.51; In 1.11 -1.49 1.42; O -1.61 1.55 -0.87; O 2.47 -1.05 -0.15; O -0.09 2.05 2.00; O -0.86 -1.57 2.29; O 2.30 1.89 0.39; O 0.61 -3.10 -0.02; In -0.67 -2.69 -1.55; O -1.78 -1.27 -2.37; In -1.53 0.74 -2.83; O 1.61 -0.32 3.04", "formation_energy_eV": {"r²SCAN": 0.56, "HSE06": 0.82, "DD-PBE0": 0.54, "HISS": 0.26, "HSE06, relaxed": 0.76}, "of_which_the_images'_correction_in_r²SCAN_eV": 0.07, "the_hole_as_it_relaxed_in_HSE06_directly,_with_that_method's_lengths_and_spins": {"its_anions": [{"atom": "O", "its_metals_(and_how_many_O_each_has)": "In at 2.18 Å (6 O), In at 2.23 Å (6 O), In at 2.52 Å (6 O)", "spin": 0.7}], "atoms_with_at_least_0.1_of_the_hole's_spin": [{"atom": "O", "its_metals_(and_how_many_O_each_has)": "In at 2.18 Å (6 O), In at 2.23 Å (6 O), In at 2.52 Å (6 O)", "spin": 0.7, "is_the_defect's_own_atom": true}, {"atom": "O", "its_metals_(and_how_many_O_each_has)": "In at 2.12 Å (5 O), In at 2.14 Å (5 O), In at 2.14 Å (6 O)", "spin": 0.2, "from_the_first_Å": 2.31, "is_the_defect's_own_atom": false}], "from_the_chosen_site_Å": 4.56, "from_the_other_charges'_forms_Å": {"0": 4.3, "−2": 0.3}, "film's_change": {"furthest_move": "O by 0.45 Å", "bonds_broken": "1 In–O"}, "formation_energy_eV": {"HSE06, relaxed": 0.76}}}, {"charge": "−2", "starting_structures": "39", "it_is": "an oxide ion", "its_anions": [{"atom": "O", "its_metals_(and_how_many_O_each_has)": "In at 2.10 Å (6 O), In at 2.12 Å (6 O), In at 2.18 Å (6 O)", "Bader_charge_e": -1.27}], "from_the_chosen_site_Å": 4.82, "film's_change": {"furthest_move": "O by 0.53 Å", "move_over_0.5_Å": "1 O", "bonds_broken": "1 In–O"}, "atoms_within_3.5_Å_xyz": "O 0.00 0.00 0.00; In -1.55 0.48 1.33; In 1.16 -1.33 1.18; In 0.36 2.12 -0.39; O -1.59 1.75 -1.15; O 0.02 2.11 1.86; O -0.81 -1.59 2.18; O 2.73 -1.05 -0.27; O 2.36 1.93 0.18; O 0.69 -3.03 -0.21; In -0.60 -2.57 -1.70; O -1.71 -1.19 -2.58; O 1.67 -0.30 2.90; In -1.53 0.85 -3.02", "its_own_atoms'_wavenumbers_cm⁻¹": [536, 446, 312], "highest_filled_Kohn–Sham_level,_where_it's_over_the_valence_edge_and_lies_at_the_defect,_from_the_conduction_edge_eV": {"r²SCAN": -0.55, "HSE06": -1.46, "DD-PBE0": -2.08, "HISS": -2.34, "HSE06, relaxed": -1.54}, "formation_energy_eV": {"r²SCAN": 0.11, "HSE06": 0.03, "DD-PBE0": -0.52, "HISS": -1.01, "HSE06, relaxed": -0.05}, "of_which_the_images'_correction_in_r²SCAN_eV": 0.31, "to_add_for_a_free_energy_eV": {"against": "0.2 bar of O₂", "100 °C": 0.39, "250 °C": 0.54}}], "between_the_charges'_forms_in_r²SCAN_Å": {"0 and −1": 4.4, "0 and −2": 4.5, "−1 and −2": 0.2}, "levels_from_the_conduction_edge_eV": {"(0/−2)": {"r²SCAN": -0.2, "HSE06": -0.31, "DD-PBE0": -0.58, "HISS": -0.77, "HSE06, relaxed": -0.36}, "(0/−1)": {"r²SCAN": 0.05, "HSE06": 0.17, "DD-PBE0": -0.1, "HISS": -0.27, "HSE06, relaxed": 0.09}, "(−1/−2)": {"r²SCAN": -0.46, "HSE06": -0.79, "DD-PBE0": -1.06, "HISS": -1.27, "HSE06, relaxed": -0.81}}, "those_levels_over_the_valence_edge_eV": {"(0/−2)": {"r²SCAN": 0.89, "HSE06": 1.68, "DD-PBE0": 2.02, "HISS": 2.11, "HSE06, relaxed": 1.7}, "(0/−1)": {"r²SCAN": 1.14, "HSE06": 2.16, "DD-PBE0": 2.5, "HISS": 2.61, "HSE06, relaxed": 2.15}, "(−1/−2)": {"r²SCAN": 0.64, "HSE06": 1.2, "DD-PBE0": 1.55, "HISS": 1.61, "HSE06, relaxed": 1.25}}, "correlation_energy_U,_the_second_electron's_level_less_the_first's_eV": {"r²SCAN": -0.51, "HSE06": -0.96, "DD-PBE0": -0.96, "HISS": -1.0, "HSE06, relaxed": -0.91}, "stablest_of_these_charges_at_the_conduction_edge,_before_any_hop": {"r²SCAN": "−2", "HSE06": "−2", "DD-PBE0": "−2", "HISS": "−2", "HSE06, relaxed": "−2"}, "those_methods_agree_on_it": true, "note_on_the_runs": "A run of rough relaxations has up to four, with the time of all and the steps of the longest.", "run_times": ["rough r²SCAN relaxations of a search, in our DFT code, 38 runs (180 to 181 atoms): 93 to 4,866 s each on 4 vCPUs (AMD EPYC, Intel Xeon).", "relaxations with a learned potential, and not DFT, 2 runs (181 atoms): 8 s each on one shared H100.", "r²SCAN relaxation and single point, in our DFT code, 3 runs (181 atoms): 279 to 666 s each on 8 vCPUs (AMD EPYC, Intel Xeon).", "single points in HSE06, DD-PBE0, HISS, with the search for lower states, in our DFT code, 3 runs (181 atoms): 1,020 to 3,487 s each on 16 vCPUs (AMD EPYC, Intel Xeon).", "HSE06 relaxation and single point, in our DFT code, 4 runs (181 atoms): 424 to 5,190 s each on 16 vCPUs (AMD EPYC, Intel Xeon).", "r²SCAN force constants by finite differences, in our DFT code, 3 runs (180 to 181 atoms): 316 to 724 s each on 8 vCPUs (AMD EPYC, Intel Xeon).", "the molecule O₂ in each method, in our DFT code (2 atoms): 53 s on one H200.", "rough r²SCAN relaxations of a search, in our DFT code (180 atoms): 38 s on 8 vCPUs (AMD EPYC).", "r²SCAN relaxation and single point, in our DFT code (180 atoms): 15 s on one H200.", "single points in HSE06, DD-PBE0, HISS, with the search for lower states, in our DFT code (180 atoms): 36 s on one H200.", "HSE06 relaxation and single point, in our DFT code (180 atoms): 24 s on one H200.", "single points in r²SCAN, HSE06, DD-PBE0, HISS, with the search for lower states, in our DFT code (180 atoms): 147 s on one H200.", "single points in HSE06, with the search for lower states, in our DFT code (180 atoms): 46 s on one H200."]}